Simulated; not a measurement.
{"formula": "C12H22Er2O23", "space_group": "P1", "property": "refractive index and optical absorption", "method": {"name": "r²SCAN+rVV10 by independent particles, moved to HSE06's gap, without excitons, local fields, phonons or spin–orbit coupling", "program": "our DFT code"}, "notes": ["The 4f electrons of Er are held in the core, so every transition from or to them is missing, and the real crystal can absorb light below these onsets.", "The onsets share the error of HSE06's gap. In our tests on 19 crystals other than halides to which it gave over 6 eV, HSE06 missed the measured gap, mostly an edge of absorption, by 0.65 eV on average, and was usually too narrow.", "Coordinates of k are in the reciprocal axes of the conventional cell.", "The remaining notes are on the crystal's structure and ground state.", "Er is calculated as trivalent, with its 4f electrons held in the core, so their moment and levels are left out. Its PAW file is pslibrary's, regenerated with an added f projector that was set by agreement with VASP.", "The gap in r²SCAN+rVV10 is usually too narrow, but the 4f levels that are left out, above all Pr's and Tb's, can really lie inside a wide gap, and make the real one narrower still."], "structure": {"cell": {"a": 5.925, "b": 7.285, "c": 12.824, "alpha": 102.27, "beta": 101, "gamma": 91.17}, "sites": [["Er", "1a", 0.0026, 0.005, -0.0035], ["Er", "1a", 0.0387, 0.6332, 0.3601], ["H", "1a", -0.0712, 0.4041, 0.7618], ["H", "1a", 0.218, 0.663, 0.8968], ["H", "1a", 0.1688, 0.0529, 0.4369], ["H", "1a", 0.1973, 0.0479, 0.7483], ["H", "1a", 0.2951, 0.1766, 0.6148], ["H", "1a", 0.2193, 0.822, 0.1622], ["H", "1a", 0.2882, 0.351, 0.5554], ["H", "1a", 0.4141, 0.8339, 0.9518], ["H", "1a", 0.3737, 0.7743, 0.7452], ["H", "1a", 0.5014, 0.1045, 0.4125], ["H", "1a", 0.5263, 0.1453, 0.2395], ["H", "1a", 0.5248, 0.5843, 0.1156], ["H", "1a", 0.5731, 0.4307, 0.94], ["H", "1a", 0.6182, 0.5122, 0.3996], ["H", "1a", 0.7371, 0.213, 0.6157], ["H", "1a", 0.659, 0.7008, 0.6304], ["H", "1a", 0.8321, 0.3252, 0.191], ["H", "1a", 0.8045, 0.9275, 0.5665], ["H", "1a", 0.9657, 0.288, 0.5942], ["H", "1a", 0.7719, 0.4328, 0.4943], ["H", "1a", 0.8771, 0.5846, 0.8387], ["H", "1a", 0.922, 0.3682, 0.9284], ["C", "1a", 0.1749, 0.2043, 0.2474], ["C", "1a", 0.2223, 0.7554, 0.5787], ["C", "1a", 0.3676, 0.0684, 0.2421], ["C", "1a", 0.3855, 0.8547, 0.683], ["C", "1a", 0.4014, 0.9945, 0.3474], ["C", "1a", 0.5152, 0.1911, 0.0052], ["C", "1a", 0.5335, 0.8162, 0.3432], ["C", "1a", 0.6323, 0.8485, 0.6641], ["C", "1a", 0.66, 0.3662, 0.0053], ["C", "1a", 0.6855, 0.5134, 0.1135], ["C", "1a", 0.7959, 0.9046, 0.774], ["C", "1a", 0.8779, 0.6547, 0.1135], ["O", "1a", -0.0012, 0.1629, 0.1709], ["O", "1a", 0.056, 0.6686, 0.188], ["O", "1a", 0.0527, 0.837, 0.5377], ["O", "1a", 0.1851, 0.9558, 0.3728], ["O", "1a", 0.1954, 0.3432, 0.3249], ["O", "1a", 0.2163, 0.2288, 0.554], ["O", "1a", 0.2521, 0.7985, 0.9178], ["O", "1a", 0.2652, 0.5934, 0.5318], ["O", "1a", 0.3071, 0.2086, 0.0091], ["O", "1a", 0.3082, 0.9261, 0.1452], ["O", "1a", 0.3401, 0.0449, 0.72], ["O", "1a", 0.4269, 0.6724, 0.3541], ["O", "1a", 0.6165, 0.0408, 0.0009], ["O", "1a", 0.6598, 0.9615, 0.5901], ["O", "1a", 0.7399, 0.4381, 0.2076], ["O", "1a", 0.7385, 0.8243, 0.3319], ["O", "1a", 0.7742, 0.8034, 0.8409], ["O", "1a", 0.772, 0.4709, 0.4258], ["O", "1a", 0.8216, 0.3307, 0.6171], ["O", "1a", 0.8551, 0.7421, 0.0391], ["O", "1a", 0.8785, 0.3104, 0.9867], ["O", "1a", 0.9401, 0.0435, 0.799], ["O", "1a", 0.9713, 0.4752, 0.8377]], "relaxed_in": "r²SCAN+rVV10", "starting_structure": "a measured one from the Crystallography Open Database"}, "values": {"refractive_index_at_long_wavelengths": 1.59, "electronic_permittivity": 2.54, "refractive_index_at_589_nm": 1.61, "refractive_index_at_589_nm_by_polarisation": {"at 22° from c": 1.58, "at 35° from b": 1.62, "at 43° from a": 1.63}, "birefringence_at_long_wavelengths": 0.046, "birefringence_at_589_nm": 0.049, "abbe_number": 64, "onset_of_direct_absorption_at_1_per_μm_eV": 6.49, "onset_above_band_gap_eV": 0.08, "onset_of_direct_absorption_at_10_per_μm_eV": 7.3, "direct_absorption_at_589_nm_per_μm": 0, "efficiency_of_an_ideal_solar_cell_0.5_μm_thick_by_direct_absorption_percent": 0.0}, "ground_state": {"method": "r²SCAN+rVV10", "program": "our DFT code", "energy_above_hull_meV_per_atom": 96, "magnetic_order_without_4f_moments": "none"}, "notes_on_the_results": {"notes": ["Every transition is moved up by 1.30 eV, which makes the least direct gap 6.42 eV, as in HSE06. That is also its band gap.", "The transition across r²SCAN+rVV10's least direct gap, at the zone-boundary point k = (0.5, 0, 0), is weak: its Kane energy 2|p|²/m is 0.02 eV, as a mean over polarisations. The first transition at that point whose mean Kane energy is 1 eV or more lies 1.34 eV higher.", "Some polarisation reaches 1 per μm at 6.48 eV, and at 6.69 eV all of them do, a spread of 0.22 eV. The first polarisation lies at 21° from b and the last at 19° from c, 82° apart.", "Up to 13 eV, the mean ε₂, smoothed, has peaks of 1.7 at 8.2 eV and 2.1 at 11.0 eV."], "on_the_method": {"known_error": "We have no test with 4f electrons held in the core, and in our tests on 54 other crystals with direct gaps over 1.2 eV, it missed the refractive index measured below the gap by 3% on average."}}, "run_times": {"this_property": ["Our DFT code, HSE06 single point with band energies (59 atoms, 12 k-points, bands at 7 k-points): 8.0 min on 16 vCPUs (AMD EPYC).", "Our DFT code, r²SCAN+rVV10 single point with independent-particle optics, 2 runs (59 atoms, 36 k-points): 64 s (1 k-point for the optics, 103 empty bands) and 13 min (144 empty bands) on 16 vCPUs (AMD EPYC).", "Together these used 6.0 vCPU-hours."]}}